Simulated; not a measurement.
{"formula": "Ti2Ir2Cu2GaAl", "space_group": "P-4m2", "property": "optical response and colour of a metal", "method": {"name": "r²SCAN", "program": "dft", "known_error": "In our tests on 21 metals, its reflectance near 633 nm missed the measured one by 4 percentage points in the median, but by 19 to 28 in copper, TiN and AuAl₂, and in an earlier test by 38 in VN."}, "notes": ["The spectrum is that of independent particles, without local fields or spin–orbit coupling. The free electrons' damping isn't calculated, but taken as 0.1 eV. The transitions between bands are smeared by 0.1 eV, and their lifetimes, which would smooth peaks and dips, are left out.", "A reflectance is a flat surface's at normal incidence, and the colour is that of its mirror reflection in daylight. They and ε are means over polarisations. The film is free-standing and has that mean ε, and the sunlight is AM1.5G. The sphere is far smaller than the wavelength, and a value for a range is a mean over photon energy. The dip is the lowest clear local minimum from 390 to 750 nm, and its place is only rough.", "r²SCAN puts the filled d bands of Cu too high, so any transitions from them begin too low, in a true metal by some tenths of an eV.", "The lowest plasmon is taken as the first energy at which ε₁ rises through zero with an ε₂ under 2, or under 5 if that zero is sharp. The strongest peak of energy loss can lie far higher. Over 8 eV ε₁ often grazes zero, so the plasmon can be many eV wide, and another zero could have counted. Its energy hasn't been tested against measurement."], "values": {"unscreened_plasma_energy_of_free_electrons_eV": 3.82, "polarisation_of_plasmon_and_onset": "none, as they are those of the mean ε", "lowest_plasmon_eV": 16.34, "interband_onset_eV": null, "reflectance_percent": {"450 nm": 43, "550 nm": 51, "633 nm": 54, "650 nm": 55}, "permittivity_at_633_nm": {"ε1": 5.3, "ε2": 24}, "dip_in_reflectance": {"wavelength_nm": 460, "reflectance_percent": 43}, "interband_ε2": {"0.5 eV": 23, "0.75 eV": 11, "1 eV": 9.1, "1.25 eV": 8.9, "1.5 eV": 17, "2 eV": 23, "3 eV": 15, "5 eV": 10}, "colour_CIELAB": {"L*": 76, "a*": 0, "b*": 8, "C*": 8}, "sunlight_absorbed_by_an_opaque_piece_percent": 50, "daylight_through_a_10_nm_film_percent": 22, "width_of_hyperbolic_range_eV": 0.0, "absorption_of_a_small_sphere_in_water_um2_per_um3": {"400 to 700 nm": 12, "700 to 1350 nm": 3.7}, "mean_interband_ε2_from_800_to_2500_nm": 12}, "structure": {"cell": {"a": 4.278, "c": 6.091}, "sites": [["Ti", "1a", 0, 0, 0], ["Ti", "1c", 0.5, 0.5, 0.5], ["Ir", "2g", 0, 0.5, 0.2546], ["Cu", "2g", 0, 0.5, 0.749], ["Ga", "1b", 0.5, 0.5, 0], ["Al", "1d", 0, 0, 0.5]], "relaxed_in": "r²SCAN", "starting_structure": "a calculated one from the Open Quantum Materials Database"}, "ground_state": {"method": "r²SCAN", "program": "dft", "energy_above_hull_meV_per_atom": 47, "magnetic_order": "none"}, "notes_on_the_results": {"notes": ["The free electrons' plasma energy is 3.82 eV (3.8 across c and 3.9 along c). The mean ε₁ first rises through zero at 0.89 eV, but with an ε₂ of 11 that is too damped to count as a plasmon. The lowest zero that is sharp, or has little loss, is the plasmon at 16.34 eV.", "Up to 8 eV, the mean ε₂ of the transitions between bands has local peaks of 30 at 1.8 eV, 19 at 3.4 eV and 20 at 4.3 eV. It is already over 1 at 0.3 eV, the lowest energy that is looked at, so no onset is given. A clear window, in which it stays under 1 just above the plasmon, is looked for only where the plasmon lies under 5 eV.", "Between 0.5 and 5 eV, a small sphere of it in water absorbs with its most prominent peak at 0.88 eV, where its cross-section for each volume is 8.1 μm² per μm³ and ε is −0.59 + 11i for the polarisation that absorbs most. By 5 eV that cross-section has risen further, to 52. The sphere's plasmon needs ε₁ near −3.5 and a small ε₂."]}, "run_times": {"this_property": ["r²SCAN single point with independent-particle optics (8 atoms, 490 k-points, 245-point k-mesh for the optics, 112 bands, k·p interpolation between the k-points): 67 s on 4 vCPUs (AMD EPYC)."]}}